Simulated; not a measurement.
{"formula": "Ba5TeSe4", "space_group": "Immm", "property": "relaxed structure and formation energy", "method": {"name": "r²SCAN+rVV10", "program": "dft", "known_error": "On compounds with a large volume per atom in our tests, it missed measured formation enthalpies by 0.06 eV per atom and volumes by 1.7% on average. Its competing phases and elements may have used one too. Put on one zero, their energies agreed within 0.13 meV per atom in nine of ten, but about one magnetic run in fifty ended in another state."}, "notes": ["A learned potential took the relaxation's first steps, and DFT finished it. No distortion of lower symmetry was looked for, except any that an order of spins or orbitals brings, so the crystal may be unstable against one.", "The values with spin–orbit coupling rest on a further run, with no atom moved. All the others leave it out.", "The hull is built from a list of measured and predicted phases of these elements, in the same method. Most of those were relaxed by a learned potential and then loosely by DFT, which in a few left the potential's cell as it was.", "A label such as Ba1 counts that element's sites, in the structure's order.", "The formation energy is relative to bcc Ba, trigonal Te and trigonal Se.", "Our list of phases has no other structure of this formula, so none was compared.", "The gap in r²SCAN+rVV10 is typically 20 to 30% too narrow, by our tests.", "With spin–orbit coupling a gap in r²SCAN+rVV10 is usually too narrow, so it needn't be nearer the real one than the gap without."], "structure": {"cell": {"a": 4.723, "b": 6.708, "c": 23.667}, "sites": [["Ba", "2a", 0, 0, 0], ["Ba", "4i", 0, 0, 0.1987], ["Ba", "4i", 0, 0, 0.3934], ["Te", "2d", 0.5, 0, 0.5], ["Se", "4j", 0.5, 0, 0.1009], ["Se", "4j", 0.5, 0, 0.2971]], "relaxed_in": "r²SCAN+rVV10", "before_relaxation": {"source": "a calculated one from the Alexandria database", "space_group": "Immm", "cell": {"a": 4.775, "b": 6.781, "c": 23.938}, "sites": [["Ba", "2a", 0, 0, 0], ["Ba", "4i", 0, 0, 0.1989], ["Ba", "4i", 0, 0, 0.3936], ["Te", "2d", 0.5, 0, 0.5], ["Se", "4j", 0.5, 0, 0.101], ["Se", "4j", 0.5, 0, 0.2973]]}}, "values": {"formation_energy_eV_per_atom": -2.325, "energy_above_hull_meV_per_atom": 14, "cohesive_energy_eV_per_atom": 4.77, "band_gap_eV": 2.1, "gap_is_direct": false, "least_direct_gap_eV": 2.17, "density_g_per_cm3": 5.01, "volume_Å3_per_atom": 37.49, "magnetic_order": "none", "formation_energy_with_spin_orbit_eV_per_atom": -2.323, "band_gap_with_spin_orbit_eV": 1.92, "least_direct_gap_with_spin_orbit_eV": 2.03, "dimensions_of_bonding": 3, "is_polar": false, "nearest_neighbours_Å": {"Ba–Se": 3.28, "Ba–Te": 3.35}, "neighbours": {"Ba1": "2 Te at 3.35 Å and 4 Se at 3.36 Å [BaTe₂Se₄ octahedron]", "Ba2": "6 Se (2 at 3.31, 2 at 3.32 and 2 at 3.36 Å) [BaSe₆ octahedron]", "Ba3": "4 Se (2 at 3.28 and 2 at 3.36 Å) and 2 Te at 3.46 Å [BaSe₄Te₂ octahedron]", "Te": "6 Ba (2 at 3.35 and 4 at 3.46 Å)", "Se1": "6 Ba (2 at 3.31 and 4 at 3.36 Å)", "Se2": "6 Ba (2 at 3.28, 2 at 3.32 and 2 at 3.36 Å)"}, "lowest_mixture_of_other_formulas": [{"formula": "BaSe", "space_group": "Fm-3m", "share_of_atoms": 0.8, "formation_energy_eV_per_atom": -2.395, "structure_is_from": "the Materials Project"}, {"formula": "BaTe", "space_group": "Fm-3m", "share_of_atoms": 0.2, "formation_energy_eV_per_atom": -2.114, "structure_is_from": "the Materials Project"}], "energy_above_that_mixture_meV_per_atom": 14}, "notes_on_the_results": {"notes": ["Through their 2 Te and 4 Se, Ba1 and Ba3 each share edges with 12 Ba, and corners with 6 Ba (Ba–Se/Te–Ba 175 to 180°). Through its 6 Se, Ba2 shares edges with 12 Ba, and corners with 6 Ba (Ba–Se–Ba 177 to 179°).", "The relaxed crystal is itself among the listed phases, one from Alexandria.", "No moments survive from a start with parallel spins.", "The band gap is indirect, from Γ to the zone-boundary point k = (0.5, 0, 0.5). The least direct gap lies at the zone-boundary point k = (0, 0, 1). Here k is in the reciprocal axes of the conventional cell."]}, "run_times": {"relaxation_and_ground_state": ["The learned potential PET-MAD, first guess at the structure, which DFT may not use (10 atoms): 12 s on 4 vCPUs (AMD EPYC).", "r²SCAN+rVV10 single point, 2 runs (10 atoms): 10 s (15 k-points) and 22 s (25 k-points, spin-polarised) on 4 vCPUs (AMD EPYC).", "r²SCAN+rVV10 relaxation (10 atoms, 25 k-points, 5 steps): 16 s on 4 vCPUs (AMD EPYC).", "r²SCAN+rVV10 relaxation (10 atoms, 120 k-points, 2 steps): 10 s on 16 vCPUs (AMD EPYC).", "r²SCAN+rVV10 single point with band energies (10 atoms, 25 k-points, bands at 59 k-points): 11 s on 16 vCPUs (AMD EPYC).", "r²SCAN+rVV10 single point with band energies (10 atoms, 25 k-points, bands at 13 k-points): 15 s on 4 vCPUs (AMD EPYC).", "r²SCAN+rVV10+SOC single point with band energies, 2 runs (10 atoms, 15 k-points): 12 s (with a search for the band edges over many further k-points) and 21 s (bands at 10 k-points) on 16 vCPUs.", "Together these used 19 vCPU-minutes."]}}